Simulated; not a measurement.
{"formula": "BaIrGa4", "space_group": "Pmma", "property": "Mössbauer parameters", "of": {"nucleus": "193Ir"}, "method": {"name": "r²SCAN", "program": "dft", "known_error": "These runs use's own PAW data, which differ from the ground state's."}, "notes": ["Spin–orbit coupling is left out, which can move the gradients at and beside Ir. In our tests it moved some heavy elements' by next to nothing, and Bi's in Bi₂Se₃ by over half."], "structure": {"cell": {"a": 7.914, "b": 4.156, "c": 7.746}, "sites": [["Ba", "2e", 0.25, 0, 0.3948], ["Ir", "2e", 0.25, 0, 0.8312], ["Ga", "2a", 0, 0, 0], ["Ga", "2f", 0.25, 0.5, 0.0607], ["Ga", "4j", 0.0704, 0.5, 0.7345]], "relaxed_in": "r²SCAN", "starting_structure": "a calculated one, made by putting other elements into a structure from the Materials Project or the Crystallography Open Database and relaxing it with the learned potential PET-OMat"}, "values": {"sites": {"Ir": {"isomer_shift_mm_per_s": 0.2, "quadrupole_splitting_mm_per_s": 0.79, "Vzz_1e21_V_per_m2": 5.03, "asymmetry": 0.34, "Vzz_axis": "along c"}}}, "ground_state": {"method": "r²SCAN", "program": "dft", "energy_above_hull_meV_per_atom": 36, "magnetic_order": "none"}, "notes_on_the_results": {"notes": ["The parameters are for atoms at rest. Velocities are for the γ ray of 73 keV. The splitting has the sign of eQVzz, for the ground level's tabulated quadrupole moment Q of +751 mb (Stone, IAEA, INDC(NDS)-0833, 2021).", "At Ir, a coarser mesh of k-points changes the quadrupole splitting by 0.09 mm/s.", "By Löwdin's projections in the DFT code, Ir's d orbitals hold 8.08 electrons, and dxy + dx²−y² − (dxz + dyz)/2 − dz² is −0.07, with z along the axis of Vzz. These counts move charge from anions to cations, so they compare only between sites with like neighbours, and to about 0.03 electron. A positive imbalance makes Vzz more positive, but uneven p orbitals, which aren't counted, often outweigh it.", "The isomer shift is against Ir metal, from the density at the nucleus by a straight line that is fitted to the measured shifts of 7 sites. So few sites make the known error itself unsure, and five of them are complex ions, which we calculated in salts of our own choice."]}, "run_times": {"this_property": ["r²SCAN single point with electric field gradients (12 atoms, 728 k-points): 49 s on 4 vCPUs (Intel Xeon).", "r²SCAN single point with electric field gradients on a coarser k-mesh as a check (12 atoms, 350 k-points): 33 s on 4 vCPUs (Intel Xeon).", "r²SCAN single point (12 atoms, 350 k-points): 15 s on 16 vCPUs (AMD EPYC).", "Together these used 9.5 vCPU-minutes."]}}